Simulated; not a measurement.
{"film": "Ir", "face": "Ir(111)", "precursor": "Ir(EtCp)(CO)2", "co_reactants": ["H2O2"], "abbreviations": {"EtCpH": "1-ethylcyclopentadiene, C7H10", "EtCp": "ethylcyclopentadienyl, C7H9"}, "about": "A calculated cycle of thermal atomic layer deposition (ALD), in growth on one face of the film itself, so it says nothing of nucleation on another material. Its values are calculated, and use a measurement only where they say so. The precursor and the process may never have been tried, and volatility wasn't calculated. * marks an adsorbed species, (g) a gas and (s) a solid. Formulas show which atoms are joined, and no multiple bonds.", "caveat": "In rev-vdW-DF2's tests of this slab with Cl, CO and an adatom, a finer k-mesh than the energies' moved an energy of adsorption by up to 0.02 eV (1.0%), a wider cell (where the site was the same) by 0.05 eV (2.3%), and more held layers by 0.06 eV (2.9%), where the percentages are of those energies' mean size.", "series": ["Thermal ALD on Ir(111) with H2O2, in which the metal's precursor changes", "Thermal ALD on Ir(111) from Ir(EtCp)(CO)2, in which the co-reactant changes", "Thermal ALD from Ir(EtCp)(CO)2 and H2O2, in which the film or its face changes"], "conditions": "Ir(EtCp)(CO)2 at 10 Pa for 2 s, then H2O2 at 100 Pa for 10 s, each followed by 5 s in vacuum.", "method": {"slab": "The slab was cut from the crystal at rev-vdW-DF2's lattice (a = 3.859 Å), and is 11.1 Å thick, with its lowest 67% of atoms held.", "dft": "Plane-wave PAW DFT in our DFT code. Each adsorbed fragment and each step was calculated alone on a slab about 11 to 14 Å wide. Learned potentials proposed poses and paths, and rev-vdW-DF2 gave the structures and the adsorbates' harmonic vibrations. r²SCAN+rVV10, optB88-vdW and RPBE are single points on those. optB88-vdW is close kin to rev-vdW-DF2, so their agreement shows little. RPBE has no dispersion, and can leave a molecule unbound on those structures, which acts as a false barrier to its landing, so its kinetics means little for bulky precursors.", "network": "The steps were listed by rule: the loss of each ligand, the scissions of small fragments, chosen transfers of H and of ligands, and the ways to volatile products. A step outside that list may be faster. A metal complex or silane that any of our cycles doses is taken only in the pose in which it lands, even where a step makes it on the face. Some have a form that is lower by 0.2 to about 2 eV, so such a step can be far too slow. A larger ligand breaks down only by the one or two routes that a rough search with the learned potential PET-MAD found easiest, and takes H in one order. That choice matters: for one Ru precursor, adding other cycles' carbon fragments cut the growth 7 to 600 times, and the precursor's own deposition thousands of times.", "rates": "Harmonic transition-state theory, on the adsorbates' own modes less a saddle's lowest, with those under 50 cm⁻¹ raised to that, and ideal gases with their full entropy. There's no tunnelling, and equivalent paths count once. Diffusion and a molecule's landing in its adsorbed state are assumed to have no barrier. An atom joins or leaves a solid, with no barrier, as a bare adatom. On a flat face a lone one usually lies well above the solid, so the last ligand may leave more easily at a real step or island. A metal atom can also do so with one of the face's O, as at a kink, and in a further run with one halogen. Either can give etching, which may or may not be real. Where DFT's layers of a compound film's own elements, or of Al or Zn, gather into islands, atoms also pass straight between those and the solids, which can speed etching as well as growth, though a step's values are a lone adatom's. Other atoms first have to leave theirs.", "simulation": "Our own mean-field rate equations, with 15 sites a nm² and nothing fitted to measurements, ran from the clean face for up to 100 cycles. Residues can go on building up for thousands, so even a growth that isn't marked as still changing may later fall, or stop. By-products never return, one with a metal, Si or B but no C or H leaves no faster than its vapour pressure in that functional allows (where it isn't also a reactant, and the calculated solids and 100 Pa of O2 can make it up; RPBE's is often many powers of ten above the others', and can give false etching), and the face keeps its structure. In a cycle, residues stay on top and block the face, and a solid that their chemical potentials favour is only noted. The precursor was also run by itself, on the steps that all its cycles on this face share, and once more with its metal's carbides, nitrides, oxides and phosphides free to grow and one atomic layer of the film within reach. Any carbon of its own can also become graphite, with no barrier, in a third such run, and in no other. In those three its own O, and its N except on a nitride, are crowded as its other fragments are. No other solid has a surface of its own, so the model can miss the growth of an oxide that ends a real window. The cycles ended sooner only where they repeated exactly, or were very slow to integrate. Any others are marked as still changing if their deposit varied by over 5% plus 0.005 atoms a nm² in the last 30, unless they swing. A swing's mean can depend on the time steps. Bare foreign adatoms that are under 1e-20 a site name no solid, unless the face also holds islands of them, or bare carbon chains.", "crowding": "A fragment's binding weakens as in DFT's layers of it, or of one with the same two or more atoms other than H, and steeply beyond the densest, which a small cell can make too sharp for a large ligand. Any other, and NH3, is raised by the layer's spreading pressure times its van der Waals footprint, and if it's volatile by at most its binding. Any attraction in DFT's layers is left out, unless single atoms gather into islands. A gas with a calculated vapour pressure counts as volatile above 1e-4 Pa, a sharp switch that can itself start or stop the growth. Only this cycle's own layers lend their curves, so another cycle on this face may crowd the same fragment differently. A molecule that may lie on top of the layer takes almost no room, so one that evaporates slowly can pile up past a layer. A metal complex's saddle is raised as its reactants are, and any other by the mean of its two sides. There are no hydrogen bonds between unlike species, so NH3 and H2O are hindered too much. In 5678 of our rev-vdW-DF2 calculations of a fragment or a saddle in a layer of another, made after this rule was chosen, the mean rise was 0.52 eV, and 0.80 eV by this rule, whose mean error was 0.50 eV (77% of the rises' mean size). 40% of those layers were of O, CO, Cl or F, and 75% on pure metals. A full layer can jam, since a step's products need their whole size in it, which can give a false lack of growth. Growth can be very sensitive to those sizes: making one residue 7% smaller cut one cycle's a hundredfold, and giving fragments that differ only in H their own sizes, in place of one, moved some onsets by over 200 K, in several functionals alike. The model also assumes that H crowds only H, that bare metal atoms crowd only each other, that a co-reactant's own O, N, halogen, Si, B, Al or Zn species crowd only each other (but for O beside a halide or oxide precursor), and that all the rest crowd each other. In DFT's layers those groups do crowd each other. The assumption stands in for a real layer's defects and for reactions on top of it, so the groups' amounts can add up to more than a real face holds. One further run has a single group. Where a layer was calculated in two cells, and its lone fragment binds more strongly in the wider one than in the narrower, that gain counts as part of the crowding here, also for the fragments that take its curve, and so isn't in the printed steps."}, "checks_against_measurements": ["This model missed our pass mark against published processes (70% of each outcome right, and temperatures within 50 K, better than guessing their median and 75% in order). So did an earlier version, whose cases guided its changes. It ran at its own doses, on flat faces, and is fitted to no case, but wasn't built blind to any. Growth counted, self-limited or not, at any temperature that the paper tried, unless one foreign solid stayed favoured. The figures are rev-vdW-DF2's. Its new cases are too few for a pass. Of 6 processes that grew the metal, it grew it in 3, but all of those are just old cases with one more dose. In 6 that grew an oxide or a nitride, it grew no metal, but nothing else either. For 7 precursors, its temperatures of decomposition were a mean 219 K from the published ones (42% of the absolute temperature; +162 K with its sign), or 120 K (23%; +40 K) if their carbon can become graphite, against 85 K for guessing their median. Many of the published ones are only upper bounds, and one is disputed. On the old cases, which are no test of the changes, it grew the metal in 19 of the 24 that did (RPBE in 4, and rev-vdW-DF2 in 2 if every adsorbate crowds every other), and wrongly in 3 of the 11 that didn't. It was off by 78 K (16%; +58 K) in 18 lowest reported temperatures of growth, against 47 K for guessing, and by 267 K (50%; +255 K) in 8 of decomposition, or 126 K (24%; +37 K) with graphite, against 86 K. Temperatures outside 50 to 650 °C count as those ends, and without graphite 9 of the 15 precursors didn't decompose below 650 °C. Most of the processes that grew the metal burn the ligands of Ru, Rh or Ir, and none confirms the model's growth from a chloride, or of a silicide or an aluminide.", "Against the tabulated enthalpies of 26 whole reactions of 12 precursors (halides, carbonyls and RuO₄), for each molecule of precursor, the mean absolute error was 1.57 eV (47% of the mean size) in rev-vdW-DF2, 1.59 (47%) in r²SCAN+rVV10, 1.94 (57%) in optB88-vdW and 1.76 (52%) in RPBE. Every one was too far uphill in every method, so the methods' spread doesn't show this error. VASP repeated three of them in all but RPBE, and was a further 0.05 to 0.36 eV uphill (2% to 13% of the error). In rev-vdW-DF2, 93 differences between them of over 0.3 eV (5.1 on average) were 15% off, and 95% had the right sign. So rev-vdW-DF2 missed our pass mark (0.5 eV and 15%). For 3 that burn two precursors' ligands, the mean absolute error was 5.53 eV (8.9% of the mean size) in rev-vdW-DF2, 4.46 (7.1%) in r²SCAN+rVV10, 5.67 (9.1%) in optB88-vdW and 4.88 (7.8%) in RPBE. So rev-vdW-DF2 missed our pass mark (the same).", "Against 15 barriers of small molecules on Ru, Rh, Ir and NiAl, derived from measurements (three are those of functionals that match molecular beams, one of them RPBE), the mean absolute error was 0.41 eV (46% of the mean size) in rev-vdW-DF2, 0.50 (55%) in r²SCAN+rVV10, 0.35 (39%) in optB88-vdW and 0.16 (18%) in RPBE. On average rev-vdW-DF2 put the 7 from the gas 0.56 eV (77%) too low, the 5 splittings on the surface 0.29 eV (31%) too low and the 3 recombinations 0.28 eV (22%) too high. In rev-vdW-DF2, 29 differences between them of over 0.2 eV (0.87 on average) were 58% off, and 86% had the right sign. So rev-vdW-DF2 missed our pass mark (0.2 eV and 25%, with differences under 50% off and 85% right in sign). RPBE met it. Trends between faces are barely tested. No measured case had a halogen, a precursor or a large ligand, or was on Mo or a silicide.", "Against 9 binding energies of H, O and small molecules on Ru, Rh and Ir, derived from measurements, the mean absolute error was 0.33 eV (29% of the mean size) in rev-vdW-DF2, 0.49 (43%) in r²SCAN+rVV10, 0.33 (29%) in optB88-vdW and 0.29 (25%) in RPBE. In rev-vdW-DF2, all of them were too strong. RPBE's error is mostly that of NH₃ and two alkanes, which it binds too weakly or not at all. In rev-vdW-DF2, 7 differences between them of over 0.2 eV (0.61 on average) were 25% off, and 100% had the right sign. So rev-vdW-DF2 missed our pass mark (0.2 eV and 25%, with differences under 50% off and 85% right in sign). Trends between faces are barely tested. No measured case had a halogen, a precursor or a large ligand, or was on Mo or a compound."], "this_network": {"fragments": 97, "steps": {"with a saddle": 161, "with no saddle on their lowest proposed path": 2, "with an estimated top": 3, "left out for want of a value": 2}, "layers": 11, "left_out": ["CH3CH* + O* → CH3C* + OH*", "OOH* → O2* + H*"]}, "how_steps_are_given": "Each functional's list is the reaction energy and the barrier (electronic, in eV), and log10 of the rate constant per second at 200, 300 and 400 °C. All are for the bare face, and count from reactants that lie apart, so crowding changes them. A rate is the constant times each reactant's coverage, and a landing's is for one site at its dose's pressure. The bonds and the prefactor are rev-vdW-DF2's, and the prefactor goes with the electronic barrier at 300 °C. The lists of fastest steps rank only scissions, chosen transfers and desorption, and not additions or most other reverse steps, which may be faster.", "cycle": {"simulation": "rev-vdW-DF2's at 375 °C", "outcome": "growth; the deposit rises steeply with a longer dose of Ir(EtCp)(CO)2, to several layers", "its last cycle's balance for each Ir atom, to two figures, without traces but with side reactions, which an endless supply of gas can make huge": "1.1 Ir(EtCp)(CO)2(g) + 10 H2O2(g) → Ir(s) + 0.1 IrO3(g) + 0.94 cyclo[C(CHCH3)CHCHCHCH](g) + 1.4 CO2(g) + 1.9 CO(g) + 0.82 H2(g) + 3.7 O2(g) + 11 H2O(g)", "route": "One closed route along that cycle's net flows, for one unit of Ir. Others run beside it, so its net reaction needn't be the balance.", "net": {"reaction": "Ir(EtCp)(CO)2(g) + 1/2 H2O2(g) → Ir(s) + cyclo[C(CHCH3)CHCHCHCH](g) + 2 CO(g) + H2O(g)", "electronic energy, and free energy at 200, 300 and 400 °C with each gas at 1 bar, in eV": {"rev-vdW-DF2": [0.65, -1.34, -1.72, -2.09], "r²SCAN+rVV10": [0.81, -1.19, -1.56, -1.93], "optB88-vdW": [0.59, -1.41, -1.78, -2.15], "RPBE": [0.55, -1.45, -1.82, -2.2]}, "agreement": "The functionals agree on the sign at 300 °C, where they differ by up to 0.26 eV, or 15% of its mean size.", "by_other_methods": {"about": "Enthalpy at 298 K, partly from measurement. The gases and the solid's free atoms are in each method, in Gaussians, with rev-vdW-DF2's vibrations. The atoms condense by their elements' measured enthalpies of sublimation (CRC Handbook, 2000), and a compound forms from its elements in rev-vdW-DF2. It has no spin–orbit coupling, whose lowering of a heavy atom would put deposition further downhill. No rate or simulation uses it. Against the tabulated enthalpies of 12 reductions of gaseous halides and oxides by H₂, the mean absolute error was 0.46 eV (20% of the mean size) in ωB97M-V, 0.55 (23%) in ωB97M(2) and 0.35 (15%) in CCSD(T). So ωB97M-V missed our pass mark (0.5 eV and 15%). On the 26 reactions by which the slabs' methods were checked, the mean absolute error was 0.72 eV (21% of the mean size) in ωB97M-V, 0.85 (25%) in ωB97M(2) and 0.32 (9.4%) in CCSD(T). On the 3 that burn ligands, the mean absolute error was 1.68 eV (2.7% of the mean size) in ωB97M-V, 1.68 (2.7%) in ωB97M(2) and 0.32 (2.1%) in CCSD(T) (on the 1 that gave a value). No scored case had Rh or Ir.", "enthalpy_at_25_°C_eV": {"CCSD(T)": 0.27, "ωB97M-V": 0.11, "ωB97M(2)": 0.95}}}, "doses": [{"dose": "Ir(EtCp)(CO)2", "sum": "Ir(EtCp)(CO)2(g) + 1/2 O* → Ir(s) + cyclo[C(CHCH3)CHCHCHCH](g) + 2 CO(g) + 1/2 H2O(g)", "steps": [{"step": "Ir(EtCp)(CO)2(g) → Ir(EtCp)(CO)2*", "rev-vdW-DF2": [-3.63, 0.0, 3.6, 3.6, 3.6], "r²SCAN+rVV10": [-4.21, 0.0, 3.6, 3.6, 3.6], "optB88-vdW": [-3.58, 0.0, 3.6, 3.6, 3.6], "RPBE": [-1.08, 0.0, 3.6, 3.6, 3.6]}, {"step": "Ir(EtCp)(CO)2* → Ir(EtCp)(CO)* + CO*", "rev-vdW-DF2": [-0.57, 0.19, 10.5, 10.9, 11.3], "r²SCAN+rVV10": [-0.64, 0.17, 10.7, 11.2, 11.4], "optB88-vdW": [-0.61, 0.15, 11.0, 11.3, 11.6], "RPBE": [-1.18, 0.0, 13.0, 13.1, 13.1], "bonds_at_the_saddle": "Ir–C 2.38 Å", "log10_prefactor": 12.6}, {"step": "Ir(EtCp)(CO)* → Ir(EtCp)* + CO*", "rev-vdW-DF2": [-0.27, 0.07, 12.0, 12.1, 12.2], "r²SCAN+rVV10": [-0.31, 0.04, 12.3, 12.3, 12.4], "optB88-vdW": [-0.29, 0.05, 12.1, 12.2, 12.3], "RPBE": [-0.48, 0.05, 12.2, 12.3, 12.3], "bonds_at_the_saddle": "Ir–C 2.48 Å", "log10_prefactor": 12.7}, {"step": "Ir(EtCp)* → Ir(cyclo[C(CHCH3)CHCHCHCH])* + H*", "rev-vdW-DF2": [0.16, 0.78, 5.8, 7.0, 7.9], "r²SCAN+rVV10": [0.04, 0.83, 5.3, 6.6, 7.5], "optB88-vdW": [0.23, 0.81, 5.5, 6.8, 7.7], "RPBE": [0.61, 0.95, 4.0, 5.5, 6.6], "bonds_at_the_saddle": "C–H 1.87 Å", "log10_prefactor": 13.9}, {"step": "Ir(cyclo[C(CHCH3)CHCHCHCH])* → Ir* + cyclo[C(CHCH3)CHCHCHCH]*", "rev-vdW-DF2": [-0.03, 0.7, 2.7, 4.2], "r²SCAN+rVV10": [-0.05, 1.29, -0.6, 1.7, 3.3], "optB88-vdW": [0.04, 0.7, 2.7, 4.2], "RPBE": [0.49, 1.71, -5.0, -2.0, 0.2], "bonds_at_the_saddle": "Ir–C 2.68 Å", "log10_prefactor": 13.0}, {"step": "cyclo[C(CHCH3)CHCHCHCH]* → cyclo[C(CHCH3)CHCHCHCH](g)", "rev-vdW-DF2": [3.68, 3.68, -19.0, -12.3, -7.5], "r²SCAN+rVV10": [4.26, 4.26, -25.1, -17.3, -11.8], "optB88-vdW": [3.48, 3.48, -16.8, -10.5, -6.0], "RPBE": [1.67, 1.67, 2.4, 5.4, 7.5], "log10_prefactor": 20.1}, {"step": "CO* → CO(g)", "times": "2", "rev-vdW-DF2": [2.18, 2.18, -6.5, -2.7, 0.0], "r²SCAN+rVV10": [2.43, 2.43, -9.2, -4.8, -1.8], "optB88-vdW": [2.13, 2.13, -6.0, -2.3, 0.4], "RPBE": [1.8, 1.8, -2.5, 0.7, 2.9], "log10_prefactor": 16.5}, {"step": "Ir* → Ir(s)", "reaction_energy_eV": {"rev-vdW-DF2": -1.83, "r²SCAN+rVV10": -1.93, "optB88-vdW": -1.73, "RPBE": -1.72}}, {"step": "H* + O* → OH*", "rev-vdW-DF2": [0.26, 1.18, 1.0, 3.1, 4.6], "r²SCAN+rVV10": [0.29, 1.33, -0.6, 1.8, 3.5], "optB88-vdW": [0.25, 1.21, 0.7, 2.9, 4.4], "RPBE": [0.2, 1.1, 3.2, 4.7], "bonds_at_the_saddle": "O–H 1.43 Å", "log10_prefactor": 13.5}, {"step": "2 OH* → H2O* + O*", "times": "1/2", "rev-vdW-DF2": [-0.49, 0.0, 13.0, 13.1, 13.1], "r²SCAN+rVV10": [-0.47, 0.0, 13.0, 13.1, 13.1], "optB88-vdW": [-0.48, 0.0, 13.0, 13.1, 13.1], "RPBE": [-0.58, 0.0, 13.0, 13.1, 13.1], "bonds_at_the_saddle": "O–H 1.23 Å, H–O 1.20 Å", "log10_prefactor": 13.1}, {"step": "H2O* → H2O(g)", "times": "1/2", "rev-vdW-DF2": [0.53, 0.53, 10.0, 10.8, 11.3], "r²SCAN+rVV10": [0.7, 0.7, 8.2, 9.3, 10.1], "optB88-vdW": [0.52, 0.52, 10.1, 10.9, 11.4], "RPBE": [0.08, 0.08, 13.0, 13.1, 13.1], "log10_prefactor": 15.5}]}, {"dose": "H2O2", "sum": "1/2 H2O2(g) → 1/2 H2O(g) + 1/2 O*", "steps": [{"step": "H2O2(g) → H2O2*", "times": "1/2", "rev-vdW-DF2": [-0.66, 0.0, 5.1, 5.1, 5.1], "r²SCAN+rVV10": [-0.84, 0.0, 5.1, 5.1, 5.1], "optB88-vdW": [-0.66, 0.0, 5.1, 5.1, 5.1], "RPBE": [-0.08, 0.0, 2.8, 2.9, 2.9]}, {"step": "H2O2* → 2 OH*", "times": "1/2", "rev-vdW-DF2": [-2.38, 0.07, 12.1, 12.3, 12.4], "r²SCAN+rVV10": [-2.59, 0.11, 11.8, 12.0, 12.1], "optB88-vdW": [-2.38, 0.07, 12.2, 12.3, 12.4], "RPBE": [-2.07, 0.14, 11.4, 11.7, 11.8], "bonds_at_the_saddle": "O–O 1.58 Å", "log10_prefactor": 12.9}, {"step": "2 OH* → H2O* + O*", "times": "1/2", "values": "as above"}, {"step": "H2O* → H2O(g)", "times": "1/2", "values": "as above"}]}]}, "competing_reactions": {"fastest_steps_of_each_reactant_and_ligand": {"Ir(EtCp)(CO)2*": [{"step": "Ir(EtCp)(CO)2* → Ir(EtCp)(CO)* + CO*", "values": "as above"}, {"step": "Ir(EtCp)(CO)2* → Ir(CO)2* + (EtCp)*", "rev-vdW-DF2": [-0.22, 0.39, 9.1, 9.9, 10.4], "r²SCAN+rVV10": [-0.24, 0.41, 9.0, 9.7, 10.2], "optB88-vdW": [-0.21, 0.43, 8.7, 9.5, 10.0], "RPBE": [-0.48, 0.29, 10.2, 10.7, 11.1], "bonds_at_the_saddle": "Ir–C 2.39 Å", "log10_prefactor": 13.3}, {"step": "Ir(EtCp)(CO)2* → Ir(cyclo[C(CHCH3)CHCHCHCH])(CO)2* + H*", "rev-vdW-DF2": [-0.65, 0.57, 8.7, 9.5, 10.0], "r²SCAN+rVV10": [-0.85, 0.61, 8.2, 9.1, 9.7], "optB88-vdW": [-0.53, 0.59, 8.5, 9.3, 9.9], "RPBE": [-0.44, 0.62, 8.2, 9.0, 9.7], "bonds_at_the_saddle": "C–H 1.59 Å", "log10_prefactor": 14.5}, {"step": "Ir(EtCp)(CO)2* → Ir(EtCp)(CO)2(g)", "rev-vdW-DF2": [3.63, 3.63, -19.4, -12.6, -7.9], "r²SCAN+rVV10": [4.21, 4.21, -25.5, -17.7, -12.2], "optB88-vdW": [3.58, 3.58, -18.7, -12.1, -7.4], "RPBE": [1.08, 1.08, 7.8, 9.8, 11.2], "log10_prefactor": 19.4}], "H2O2*": [{"step": "H2O2* → 2 OH*", "values": "as above"}, {"step": "H2O2* → H2O2(g)", "rev-vdW-DF2": [0.66, 0.66, 9.1, 10.2, 10.9], "r²SCAN+rVV10": [0.84, 0.84, 7.1, 8.6, 9.5], "optB88-vdW": [0.66, 0.66, 9.0, 10.1, 10.9], "RPBE": [0.08, 0.08, 13.0, 13.1, 13.1], "log10_prefactor": 16.0}, {"step": "H2O2* → OOH* + H*", "note": "In DFT further bonds parted beyond its top.", "rev-vdW-DF2": [-0.04, 0.55, 8.3, 9.1, 9.6], "r²SCAN+rVV10": [-0.06, 0.63, 7.6, 8.4, 9.0], "optB88-vdW": [-0.07, 0.58, 8.1, 8.8, 9.4], "RPBE": [0.01, 0.63, 7.5, 8.4, 9.0], "bonds_at_the_saddle": "O–H 1.40 Å", "log10_prefactor": 13.9}], "(EtCp)*": [{"step": "(EtCp)* → cyclo[C(CHCH3)CHCHCHCH]* + H*", "rev-vdW-DF2": [-0.56, 0.42, 9.7, 10.3, 10.8], "r²SCAN+rVV10": [-0.69, 0.35, 10.5, 10.9, 11.3], "optB88-vdW": [-0.5, 0.51, 8.7, 9.5, 10.0], "RPBE": [-0.36, 0.56, 8.2, 9.0, 9.7], "bonds_at_the_saddle": "C–H 1.39 Å", "log10_prefactor": 14.0}, {"step": "(EtCp)* + O* → cyclo[C(CHCH3)CHCHCHCH]* + OH*", "rev-vdW-DF2": [-0.3, 1.06, 3.0, 4.8, 6.0], "r²SCAN+rVV10": [-0.4, 1.13, 2.3, 4.2, 5.5], "optB88-vdW": [-0.25, 1.07, 3.0, 4.7, 6.0], "RPBE": [-0.16, 1.02, 3.4, 5.1, 6.3], "bonds_at_the_saddle": "C–H 1.43 Å, H–O 1.15 Å", "log10_prefactor": 14.1}], "CO*": [{"step": "CO* → CO(g)", "values": "as above"}, {"step": "CO* → C* + O*", "rev-vdW-DF2": [1.25, 3.12, -20.5, -14.8, -10.8], "r²SCAN+rVV10": [1.18, 3.24, -21.8, -15.9, -11.8], "optB88-vdW": [1.36, 3.23, -21.7, -15.8, -11.7], "RPBE": [1.66, 3.49, -24.5, -18.1, -13.6], "bonds_at_the_saddle": "C–O 1.82 Å", "log10_prefactor": 12.6}]}, "the_precursor_alone": {"about": "One dose and purge of the precursor on the clean face at 400 °C, in rev-vdW-DF2's simulation.", "gases_given_off_less_taken_up_per_nm2": {"CO(g)": 47, "Ir(EtCp)(CO)2(g)": -23, "cyclo[C(CHCH3)CHCHCHCH](g)": 20, "H2(g)": 19, "C2H2(g)": 0.14}, "left_on_each_nm2": {"CCHCHCCHC*": 2.3, "CCHCHC(C)CHC*": 1.0}, "one_of_its_routes": "Ir(EtCp)(CO)2(g) → Ir(s) + cyclo[C(CHCH3)CHCHCHCH](g) + 2 CO(g) + 1/2 H2(g)", "steps": [{"step": "Ir(EtCp)(CO)2(g) → Ir(EtCp)(CO)2*", "values": "as above"}, {"step": "Ir(EtCp)(CO)2* → Ir(EtCp)(CO)* + CO*", "values": "as above"}, {"step": "Ir(EtCp)(CO)* → Ir(EtCp)* + CO*", "values": "as above"}, {"step": "Ir(EtCp)* → Ir(cyclo[C(CHCH3)CHCHCHCH])* + H*", "values": "as above"}, {"step": "Ir(cyclo[C(CHCH3)CHCHCHCH])* → Ir* + cyclo[C(CHCH3)CHCHCHCH]*", "values": "as above"}, {"step": "cyclo[C(CHCH3)CHCHCHCH]* → cyclo[C(CHCH3)CHCHCHCH](g)", "values": "as above"}, {"step": "CO* → CO(g)", "times": "2", "values": "as above"}, {"step": "2 H* → H2*", "times": "1/2", "rev-vdW-DF2": [0.96, 1.01, 4.0, 6.0, 7.3], "r²SCAN+rVV10": [1.18, 1.19, 2.2, 4.4, 6.0], "optB88-vdW": [0.88, 0.95, 4.7, 6.5, 7.8], "RPBE": [0.77, 0.93, 4.9, 6.7, 7.9], "bonds_at_the_saddle": "H–H 0.76 Å", "log10_prefactor": 14.9}, {"step": "H2* → H2(g)", "times": "1/2", "rev-vdW-DF2": [0.05, 0.05, 11.1, 11.0, 11.0], "r²SCAN+rVV10": [0.06, 0.06, 11.0, 10.9, 10.9], "optB88-vdW": [0.06, 0.06, 11.0, 10.9, 10.9], "RPBE": [-0.02, 0.0, 11.8, 11.6, 11.5], "log10_prefactor": 11.4}, {"step": "Ir* → Ir(s)", "values": "as above"}]}, "by_thermodynamics": {"about": "Each reactant's most favourable overall reaction by itself or with the film, whatever its rate, among the calculated solids and this network's gases, by rev-vdW-DF2's free energy at 300 °C.", "Ir(EtCp)(CO)2": {"reaction": "Ir(EtCp)(CO)2(g) → Ir(s) + 23/4 C(s) + CO2(g) + 9/4 CH4(g)", "electronic energy, and free energy at 200, 300 and 400 °C with each gas at 1 bar, in eV": {"rev-vdW-DF2": [-3.76, -4.97, -5.19, -5.4], "r²SCAN+rVV10": [-3.87, -5.07, -5.3, -5.51], "optB88-vdW": [-3.78, -4.99, -5.21, -5.42], "RPBE": [-2.79, -4.0, -4.22, -4.43]}, "agreement": "The functionals agree on the sign at 300 °C, where they differ by up to 1.08 eV, or 22% of its mean size."}, "H2O2": {"reaction": "1/2 Ir(s) + H2O2(g) → 1/2 IrO2(s) + H2O(g)", "electronic energy, and free energy at 200, 300 and 400 °C with each gas at 1 bar, in eV": {"rev-vdW-DF2": [-2.42, -2.28, -2.25, -2.22], "r²SCAN+rVV10": [-2.63, -2.5, -2.47, -2.43], "optB88-vdW": [-2.54, -2.4, -2.37, -2.34], "RPBE": [-2.03, -1.9, -1.87, -1.83]}, "agreement": "The functionals agree on the sign at 300 °C, where they differ by up to 0.60 eV, or 27% of its mean size."}}, "decomposition_in_the_gas": {"method": "Single points in Gaussian bases in our DFT code, on PBE0-D3(BJ) structures, for the single steps that a search with the learned potential OrbMol-v2 found likeliest. Saddles have transition-state theory's rates, and bonds that break without one a ceiling, from rejoining at every collision. The rates are for 10 Pa of the vapour in 100 Pa of N2, and are forward ones alone, so less is lost where the products rejoin. Surfaces, chains and routes of several steps aren't counted, and can be far faster. Against 5 measured rates of silanes' and aluminium alkyls' eliminations at high pressure, the rates were off by a mean factor of 18.1 in ωB97M-V, 19.8 in PBE0-D3(BJ) and 86.0 in r²SCAN-D4. As free-energy barriers, in ωB97M-V, 8 differences between them of over 0.2 eV (0.68 on average) were 29% off, and 100% had the right sign. So ωB97M-V missed our pass mark (tenfold, with differences under 50% off and 85% right in sign). No transition metal's rate was checked, nor the slowing at low pressure. These rates aren't in the simulation.", "Ir(EtCp)(CO)2": {"fastest_at_400_°C": "Ir(EtCp)(CO)2 → Ir(EtCp)(CO) + CO", "doubts": ["Some of these results are doubtful; see the notes after them."], "log10 of a ceiling on the calculated channels' forward rate per second at 200, 300 and 400 °C": {"ωB97M-V": [-11.0, -5.8, -2.2], "PBE0-D3(BJ)": [-13.9, -8.2, -4.2], "r²SCAN-D4": [-14.0, -8.2, -4.2], "ωB97M(2)": [-13.7, -8.0, -4.0], "CCSD(T)": [-12.3, -6.9, -3.1]}, "notes_on_the_results": {"doubts": ["The fastest channel, Ir(EtCp)(CO)2 → Ir(EtCp)(CO) + CO, needs a change of spin, so its real rate may be lower by many powers of ten."]}}, "H2O2": {"fastest_at_400_°C": "H2O2 → 2 OH", "doubts": ["The total lacks H2O2 → H2 + O2, which has no rate but may be faster."], "log10 of a ceiling on the calculated channels' forward rate per second at 200, 300 and 400 °C": {"ωB97M-V": [-11.9, -8.1, -5.5], "PBE0-D3(BJ)": [-11.1, -7.5, -4.9], "r²SCAN-D4": [-10.5, -7.0, -4.5], "ωB97M(2)": [-12.1, -8.3, -5.6], "CCSD(T)": [-11.5, -7.8, -5.2]}}}}, "simulated_growth": {"about": "Simulated every 25 °C. Growth is the metal's atoms a nm² in the last cycle, and counts from 0.15. It's unlimited, as in chemical vapour deposition, if it's over 30 or if a dose of the precursor by itself still deposits over a quarter as much after 200 to 1,900 s of it, on the shared steps, which lack any traps or routes that this cycle's add. That deposit may then still be changing, by tenfold or more. What one reactant deposits otherwise is named at about that share, and etching is a net loss of the metal. Such rates assume an endless supply of gas. Self-limited growth needn't be saturated, since the cycle may clear the residues that stop a reactant by itself. A window is where growth is self-limited, the metal's share of the deposit is within 9 at.% of the film's, the precursor doesn't go on depositing with its residues, and no foreign solid is named. One is named only if it's favoured at the end of every dose (in unlimited growth, of the precursor's), among the elements and the incomplete set of compounds, nearly all binary, that were calculated. The face also has to hold over one atom a nm² of each of its foreign elements, even if only in whole ligands, so a solid may be favoured within a window too. Of several, the one that gains most for each of its atoms is named, though another may be more stable. Wherever growth passed those tests as self-limited, up to five cycles were also run with the precursor's dose 100 times as long, and likewise with that of any co-reactant with Al or Zn. The precursor's part of a deposit is its metal, and that co-reactant's is all the rest. Unless that part was then under 4.5 atoms a nm², or under 7.5 times the usual growth, whole runs followed with the dose 10 and 100 times as long, and one that swings gives its mean. A rise from one length to the next is steep if each usual dose's length adds over 0.15 atoms a nm², and over a quarter of the usual growth. Growth doesn't count as self-limited where that part passes 45 atoms a nm² (80 for the precursor on a metal, with a co-reactant of Si or B, or with one of Al or Zn where the precursor alone deposits under 0.15) with or after a steep rise, even if it then levels off. Where the hundredfold dose gave under 45, but over 13.5 and over 22.5 times the usual growth, a dose 1,000 times as long was run too, which counts only if its own rise is steep. All those runs start from the clean face, which a longer dose can poison sooner, so a rise can be missed. The amounts are given up to 400 °C, and not for the further runs. All four functionals put every checked deposition from a halide, a carbonyl or RuO4 too far uphill, by about half of its enthalpy's mean size, so a lack of growth, or etching, may be false even where they agree.", "doubt": "At 600 °C in r²SCAN+rVV10 the deposit rises in step with the precursor's dose, though the precursor alone deposits almost nothing. That run has only the shared steps, and may crowd the precursor's own O, N or Si differently, so either result may be false. As the precursor lands, a ligand already lets go of much of its hold on the metal, so its binding includes that, and its first barriers aren't those of the whole molecule. Whether a search finds such a form is partly chance, and can make similar precursors' binding differ by over 2 eV. The precursor's carbon has no sink in the model's main runs, so any that stays shuts the face, and limits the growth by assumption. A lack of deposition by the precursor alone, or a window's upper end, is therefore no sign that it's stable. In the other limit, if its carbon can also become graphite with no barrier, which may be too easy, the precursor alone first goes on depositing at 225 °C in rev-vdW-DF2. Only bare C atoms and chains become graphite, so any other fragments can jam the face, and delay that by over 100 K. IrO2 or IrO3 leaves as fast as its vapour pressure in the model allows at 325 to 600 and 650 °C in rev-vdW-DF2; 500 to 650 °C in r²SCAN+rVV10; 350 to 650 °C in optB88-vdW. That rate is an upper bound, and the pressure can be several powers of ten off, so any etching, onset or end of growth there is unsure. Up to 400 °C the film is etched as IrO3 in only some functionals (100 to 400 °C in RPBE), so that may be their error. At 100 °C that gas's vapour pressure is about 1e-16 Pa in rev-vdW-DF2, 1e-25 Pa in r²SCAN+rVV10, 1e-17 Pa in optB88-vdW and 1e3 Pa in RPBE.", "rev-vdW-DF2": {"outcomes": {"50 to 175 °C": "no growth of Ir, with solid C favoured", "200 to 300 °C": "self-limited growth, with solid C favoured", "325 to 400 °C": "growth; the deposit rises steeply with a longer dose of Ir(EtCp)(CO)2, to several layers", "425 to 650 °C": "etching"}, "°C": [100, 150, 200, 250, 300, 350, 400], "Ir in a cycle": [0, 0.007, 0.27, 1.8, 1.3, 16, 16], "Ir from the precursor alone, with no sink for its carbon": [0, 0.0062, 0.027, 0.28, 0.052, 0, 0], "Ir from the precursor alone, if its residues can form solids, and its carbon graphite, with no barrier": [0, 0.0062, 0.029, 0.74, 1.4, 2.1, 43], "atoms a nm² in a cycle with longer doses of Ir(EtCp)(CO)2": {"200 °C, where a longer dose's amounts are still changing": {"times as long": [1, 10, 100], "Ir": [0.27, 0.9, 4.3]}, "225 °C, where a longer dose's amounts are still changing": {"times as long": [1, 10, 100], "Ir": [1.2, 3.2, 6.3]}, "250 °C, where a longer dose's amounts are still changing": {"times as long": [1, 10, 100], "Ir": [1.8, 3.8, 7.9]}, "275 °C, where a longer dose's amounts are still changing": {"times as long": [1, 10, 100], "Ir": [3.7, 8.4, 17]}, "300 °C, where a longer dose's amounts are still changing": {"times as long": [1, 10, 100], "Ir": [1.3, 4.6, 12]}, "325 °C": {"times as long": [1, 10, 100], "Ir": [15, 58, 300]}, "350 °C": {"times as long": [1, 10, 100], "Ir": [16, 77, 250]}, "375 °C": {"times as long": [1, 10, 100], "Ir": [19, 75, 210]}, "400 °C": {"times as long": [1, 10, 100], "Ir": [16, 61, 190]}}, "still_changing_in_the_last_cycle": "175 and 225 to 300 °C", "C left in broken ligands by its first dose": [13, 20, 20, 20, 20, 20, 21], "at_175_°C_where_the_cycles_give_no_growth": {"left_on_each_nm2": {"O*": 12, "CCHCHC(C)CHC*": 2.4, "CCHCHCHCCHC*": 0.49}, "most_limiting_step": "None was confirmed. Making IrO(EtCp)* → IrO* + (EtCp)* ten times faster both ways raises the growth a few cycles later from 0.036 to 0.18, the most of 18 tried that pile up no residue, but that gain fades. Over the last 20 of 200 more cycles the mean growth is 0.032 with that haste, and 0.024 without. No other step was followed so long."}}, "r²SCAN+rVV10": {"outcomes": {"50 °C": "no growth of Ir, with solid IrO2 favoured", "75 to 225 °C": "no growth of Ir, with solid C favoured", "250 to 325 °C": "self-limited growth, with solid C favoured", "350 to 525 °C": "self-limited growth", "550 to 600 °C": "growth; the deposit rises steeply with a longer dose of Ir(EtCp)(CO)2, to several layers", "625 to 650 °C": "etching"}, "°C": [100, 150, 200, 250, 300, 350, 400], "Ir in a cycle": [0, 0, 0, 0.16, 0.25, 8.3, 14], "Ir from the precursor alone, with no sink for its carbon": [0.0088, 0, 0, 0.018, 0.029, 0.014, 0], "Ir from the precursor alone, if its residues can form solids, and its carbon graphite, with no barrier": [0.0088, 0, 0, 0.03, 0.16, 8.4, 0.91], "atoms a nm² in a cycle with longer doses of Ir(EtCp)(CO)2": {"275 °C, where a longer dose's amounts are still changing": {"times as long": [1, 10, 100], "Ir": [0.29, 0.65, 1.3]}, "300 °C, where a longer dose's amounts are still changing": {"times as long": [1, 10, 100], "Ir": [0.25, 0.65, 1.4]}, "325 °C": {"times as long": [1, 10, 100], "Ir": [4.2, 14, 43]}}, "still_changing_in_the_last_cycle": "275 to 300 °C", "C left in broken ligands by its first dose": [13, 15, 20, 20, 20, 20, 21], "at_225_°C_where_the_cycles_give_no_growth": {"left_on_each_nm2": {"O*": 13, "CCHCHC(C)CHC*": 2.1, "CCHCHCHCCHC*": 0.74, "CCHCHCCHC*": 0.074}, "most_limiting_step": "cyclo[C(CHCH3)CHCHCHCH]* → cyclo[C(CHCH3)CHCHCHCH](g), in the dose and purge of Ir(EtCp)(CO)2. Its barrier on the bare face is 4.26 eV. Made ten times faster both ways, it raises the growth a few cycles later from 0.032 to 0.12, the most of 19 tried that pile up no residue. Over the last 20 of 200 more cycles the mean growth is 0.17 with that haste, and 0.031 without."}}, "optB88-vdW": {"outcomes": {"50 to 125 °C": "no growth of Ir, with solid C favoured", "150 to 200 °C": "self-limited growth, with solid C favoured", "225 to 475 °C": "unlimited growth, with solid C favoured", "500 to 650 °C": "etching"}, "°C": [100, 150, 200, 250, 300, 350, 400], "Ir in a cycle": [0.074, 0.18, 1.6, 7.3, 180, 220, 250], "Ir from the precursor alone, with no sink for its carbon": [0.026, 0.037, 0.37, 3.9, 9.9, 0, 0], "Ir from the precursor alone, if its residues can form solids, and its carbon graphite, with no barrier": [0.026, 0.037, 0.37, 4.9, 18, 210, 350], "atoms a nm² in a cycle with longer doses of Ir(EtCp)(CO)2": {"175 °C, where a longer dose's amounts are still changing": {"times as long": [1, 10, 100], "Ir": [0.46, 1.6, 7.0]}, "200 °C, where a longer dose's amounts are still changing": {"times as long": [1, 10, 100], "Ir": [1.6, 5.4, 14]}}, "still_changing_in_the_last_cycle": "125 to 275 °C", "C left in broken ligands by its first dose": [11, 17, 19, 19, 19, 20, 21], "at_125_°C_where_the_cycles_give_no_growth": {"left_on_each_nm2": {"O*": 9.5, "CCHCHC(C)CHC*": 2.7, "IrO3*": 0.61, "CCHCHCHCCHC*": 0.061}, "most_limiting_step": "IrO(EtCp)* → IrO* + (EtCp)*, in the dose and purge of Ir(EtCp)(CO)2. Its barrier on the bare face is 1.08 eV. Made ten times faster both ways, it raises the growth a few cycles later from 0.074 to 0.25, the most of 11 tried that pile up no residue. Over the last 20 of 200 more cycles the mean growth is 0.14 with that haste, and 0.036 without."}}, "RPBE": {"outcomes": {"50 °C": "no growth of Ir", "75 °C": "no growth of Ir, with solid C favoured", "100 to 225 °C": "etching, with solid C favoured", "250 °C": "etching", "275 to 350 °C": "etching, with solid C favoured", "375 to 650 °C": "etching"}, "°C": [100, 150, 200, 250, 300, 350, 400], "Ir in a cycle": [-0.36, -2.2, -8.8, -26, -61, -120, -210], "Ir from the precursor alone, with no sink for its carbon": [0, 0, 0, 0, 0.078, 1.1, 4.4], "Ir from the precursor alone, if its residues can form solids, and its carbon graphite, with no barrier": [0, 0, 0, 0, 0.078, 1.1, 6.2], "C left in broken ligands by its first dose": [0, 0.056, 0.37, 1.6, 5.1, 6.5, 1.2], "at_75_°C_where_the_cycles_give_no_growth": {"left_on_each_nm2": {"O*": 7.4, "Ir(EtCp)*": 2.1, "Ir(cyclo[C(CHCH3)CHCHCHCH])*": 0.36, "IrO2*": 0.25}}}, "rev-vdW-DF2, if every adsorbate crowds every other": {"50 °C": "no growth of Ir, with solid IrO2 favoured", "75 to 325 °C": "no growth of Ir, with solid C favoured", "350 °C": "growth, with solid C favoured; the deposit rises steeply with a longer dose of Ir(EtCp)(CO)2, to several layers", "375 °C": "etching, with solid C favoured", "400 to 425 °C": "growth, with solid C favoured; the deposit rises steeply with a longer dose of Ir(EtCp)(CO)2, to several layers", "450 to 500 °C": "etching, with solid C favoured", "525 to 650 °C": "etching"}}, "one_simulated_cycle": {"about": "Cycle 3 of rev-vdW-DF2's simulation at 375 °C, on each nm². Only the largest amounts are given.", "doses": [{"dose": "Ir(EtCp)(CO)2", "gases_given_off_less_taken_up": {"CO(g)": 36, "Ir(EtCp)(CO)2(g)": -20, "cyclo[C(CHCH3)CHCHCHCH](g)": 18, "H2(g)": 15, "CO2(g)": 5.1, "H2O(g)": 2.1, "C2H2(g)": 0.079}, "left_after_its_purge": {"CCHCHC(C)CHC*": 1.6, "CCHCHCCHC*": 1.4, "O*": 0.55, "CCHCHCHC*": 0.22}}, {"dose": "H2O2", "gases_given_off_less_taken_up": {"H2O(g)": 200, "H2O2(g)": -200, "O2(g)": 68, "CO2(g)": 21, "IrO3(g)": 1.9}, "left_after_its_purge": {"O*": 7.8}}]}, "simulated_window_up_to_400_°C": {"rev-vdW-DF2": "none", "r²SCAN+rVV10": "350 to 400 °C", "optB88-vdW": "none", "RPBE": "none", "agreement": "The functionals disagree on whether there is one.", "rev-vdW-DF2, if every adsorbate crowds every other": "none", "rev-vdW-DF2, if the steps whose tops weren't found have no barrier": "none", "what the precursor's own deposition leaves of each window if its carbon can also become graphite with no barrier": {"r²SCAN+rVV10": "400 °C"}, "solids_within_a_cycle": "At 375 °C rev-vdW-DF2 favours solid C after Ir(EtCp)(CO)2, by 1.01 eV an atom; and IrO2 after H2O2, by 0.35 eV an atom. The model keeps such atoms on top, for another dose to remove, so a real film may be less pure, or that solid.", "self-limited growth, without the window's other conditions": {"rev-vdW-DF2": "200 to 300 °C", "r²SCAN+rVV10": "250 to 400 °C", "optB88-vdW": "150 to 200 °C", "RPBE": "none"}}}